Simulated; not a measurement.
{"formula": "Sc6Sn2Si", "space_group": "P-62m", "property": "Bader charges", "method": {"name": "r²SCAN, with Bader's analysis of the density", "program": "our DFT code", "known_error": "In our tests on over 100 crystals, our DFT code's and VASP's mean charges of an element differed by 0.01 e in the median, and by about 0.3 e at most, in perchlorates, where our DFT code's match a calculation with all the electrons."}, "notes": ["Sites are numbered by element in the order of the structure's list, and are given only where an element's atoms differ by 0.05 e or more.", "A Bader charge is not an oxidation state: in a salt it's usually smaller, and in an alloy it also counts how the atoms share the space.", "Our own script averages the atoms' charges, and gives any maximum of the density on a bond between two like atoms of a non-metal or metalloid to those atoms.", "Electrons between the atoms, as in an electride, count as an atom's unless the density has a maximum there.", "The values leave out spin–orbit coupling.", "The remaining notes are on the crystal's structure and ground state.", "r²SCAN can give a metal moments that are too large, or that the real one lacks, and can choose the wrong order."], "values": {"mean_charges_e": {"Sc": 1.29, "Sn": -2.43, "Si": -2.88}, "charges_of_unlike_sites_e": {"Sc1": 1.26, "Sc2": 1.32}, "mean_basin_volumes_Å3": {"Sc": 14.2, "Sn": 41.3, "Si": 36.0}}, "structure": {"cell": {"a": 7.64, "c": 4.035}, "sites": [["Sc", "3f", 0.2427, 0, 0], ["Sc", "3g", 0.5995, 0, 0.5], ["Sn", "2c", "1/3", "2/3", 0], ["Si", "1b", 0, 0, 0.5]], "relaxed_in": "r²SCAN", "starting_structure": "a calculated one from the Alexandria database"}, "ground_state": {"method": "r²SCAN", "program": "our DFT code", "energy_above_hull_meV_per_atom": 5, "magnetic_order": "ferromagnetic"}, "run_times": {"this_property": ["Our DFT code, r²SCAN single point with Bader charges (9 atoms, 588 k-points, spin-polarised): 2.3 min on 4 vCPUs (AMD EPYC)."]}}